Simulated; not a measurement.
{"formula": "SrAg2InSe4", "space_group": "I-42m", "property": "optical response and colour of a metal", "method": {"name": "r²SCAN+rVV10", "program": "dft", "known_error": "In our tests on 21 metals, its reflectance near 633 nm missed the measured one by 4 percentage points in the median, but by 19 to 28 in copper, TiN and AuAl₂, and in an earlier test by 38 in VN."}, "notes": ["The spectrum is that of independent particles, without local fields or spin–orbit coupling. The free electrons' damping isn't calculated, but taken as 0.1 eV. The transitions between bands are smeared by 0.1 eV, and their lifetimes, which would smooth peaks and dips, are left out.", "A reflectance is a flat surface's at normal incidence, and the colour is that of its mirror reflection in daylight. They and ε are means over polarisations. The film is free-standing and has that mean ε, and the sunlight is AM1.5G. The sphere is far smaller than the wavelength, and a value for a range is a mean over photon energy. The dip is the lowest clear local minimum from 390 to 750 nm, and its place is only rough.", "r²SCAN+rVV10 puts the filled d bands of Ag too high, so any transitions from them begin too low, in a true metal by some tenths of an eV.", "The lowest plasmon is taken as the first energy at which ε₁ rises through zero with an ε₂ under 2, or under 5 if that zero is sharp. The strongest peak of energy loss can lie far higher."], "values": {"unscreened_plasma_energy_of_free_electrons_eV": 2.58, "least_unscreened_plasma_energy_over_polarisations_eV": 0.44, "polarisation_of_plasmon_and_onset": "across c", "lowest_plasmon_eV": 1.05, "interband_onset_eV": 0.53, "width_of_clear_window_above_plasmon_eV": 0.0, "reflectance_percent": {"450 nm": 30, "550 nm": 28, "633 nm": 25, "650 nm": 24}, "permittivity_at_633_nm": {"ε1": 8.5, "ε2": 1.9}, "dip_in_reflectance": {"wavelength_nm": 420, "reflectance_percent": 26}, "interband_ε2": {"0.5 eV": 0.57, "0.75 eV": 1.7, "1 eV": 1.1, "1.25 eV": 1.3, "1.5 eV": 1.2, "2 eV": 2.0, "3 eV": 5.0, "5 eV": 6.8}, "colour_CIELAB": {"L*": 59, "a*": -3, "b*": -2, "C*": 4}, "sunlight_absorbed_by_an_opaque_piece_percent": 73, "daylight_through_a_10_nm_film_percent": 62, "width_of_hyperbolic_range_eV": 0.59, "absorption_of_a_small_sphere_in_water_um2_per_um3": {"400 to 700 nm": 6.8, "700 to 1350 nm": 5.5}, "mean_interband_ε2_from_800_to_2500_nm": 1.3}, "structure": {"cell": {"a": 7.242, "c": 7.791}, "sites": [["Ag", "4d", 0, 0.5, 0.25], ["Sr", "2a", 0, 0, 0], ["In", "2b", 0, 0, 0.5], ["Se", "8i", 0.2061, 0.2061, 0.3042]], "relaxed_in": "r²SCAN+rVV10", "starting_structure": "a calculated one from the Alexandria database"}, "ground_state": {"method": "r²SCAN+rVV10", "program": "dft", "energy_above_hull_meV_per_atom": 28, "magnetic_order": "none"}, "notes_on_the_results": {"notes": ["The free electrons' plasma energy is 2.58 eV (3.1 across c and 0.4 along c). The plasmon is given for light polarised across c, where the crystal conducts best. With the transitions between bands, the lowest plasmon lies at 1.05 eV, where that polarisation's ε₁ rises through zero and ε₂, with the free electrons' part, is 2.2. With such a loss a zero counts only if its width is under a fifth of its energy, and this one's width is 0.21 eV, which depends on the assumed damping. By axis, the lowest plasmons are: 1.05 eV across c and none under 8 eV (a zero at 0.14 eV is too damped) along c.", "Up to 8 eV, the mean ε₂ of the transitions between bands has local peaks of 1.7 at 0.8 eV, 7.2 at 3.2 eV, 8.1 at 4.3 eV and 8.3 at 5.7 eV. For light polarised across c, the ε₂ of the transitions between bands first reaches 1 at 0.53 eV. It is over 1 at the plasmon, so no clear window, in which it would stay under 1, opens there.", "At 633 nm, depending on the polarisation, it reflects 26% across c and 23% along c, a contrast of 3 points.", "Between 0.5 and 5 eV, a small sphere of it in water absorbs with its most prominent peak at 0.92 eV, where its cross-section for each volume is 20 μm² per μm³ and ε is −2.8 + 3.1i for the polarisation that absorbs most. By 5 eV that cross-section has risen further, to 35. The sphere's plasmon needs ε₁ near −3.5 and a small ε₂.", "From 0.3 eV, the lowest energy that is looked at, to 0.89 eV the crystal is hyperbolic: ε₁ is negative for one polarisation and positive for another, and in both larger in size than ε₂. The loss matters least at 0.46 eV, where ε is −34 + 10i across c and 6.0 + 0.34i along c. Its upper end is set by the negative ε₁, and just beyond it ε is −3.2 + 3.2i across c."]}, "run_times": {"this_property": ["r²SCAN+rVV10 single point with independent-particle optics (8 atoms, 7×7×7 k-mesh, 125 bands, k·p interpolation between the k-points): 61 s on 4 vCPUs (AMD EPYC)."]}}